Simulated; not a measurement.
{"formula": "Mg2Mn(PO4)2", "space_group": "P2_1/c", "property": "barrier to an ion's migration", "of": {"ion": "Mg", "charge": 2, "mechanism": "vacancy", "path": "the easiest"}, "method": {"name": "r²SCAN+U (U = 1.7 eV on Mn) in a supercell, on paths from nudged elastic bands in the learned potential PET-OMat", "program": "The DFT code, with UPET 0.3.1 and ASE 3.30 for the paths", "known_error": ""}, "notes": ["The barrier is the least energy, above the lowest form of one isolated vacancy, at which the hops that were found join into an endless path. The energy to make the vacancy, its binding to other defects, and zero-point motion are left out.", "The supercell has 52 atoms and repeats every 9.0 Å, with the crystal's lattice held. The vacancy is made by removing Mg²⁺, against a uniform background charge, so no polaron goes with it.", "The potential's own figures come from structures that the learned potential PET-OMat relaxed and DFT didn't. The potential was trained on PBE, and has no notion of charge.", "The search follows a limited number of forms and hops, and can miss a lower path.", "Fixed settings of the search for hops, unless a run says otherwise: BFGS relaxes the defect's forms to 0.015 eV/Å or for 150 steps, whichever comes first. Each hop is first relaxed halfway along, in up to 5 of the roomiest ways past the atoms in between. Only hops that may bear on a barrier, and a few more, get a band, by one of those ways. Another way gets one only if its middle lies below that band's top, so a lower way can be missed. A band starts with 5 to 9 images between its ends, and has springs of 1 eV/Å² and the improved tangent. FIRE moves it to 0.3 eV/Å or for 25 steps, and then, with its top image climbing and looser limits for the others, to 0.04 eV/Å or for 80 steps. A band that passes a resting place is split there. A top image that hasn't settled is then moved on its own, by BFGS. A hop is given up if its ends relax to other places, if over 0.12 eV/Å is left on its top image, or if an atom jumps over 2.2 Å between images. In a larger cell BFGS relaxes each form and saddle to 0.01 eV/Å or for 110 steps, with a saddle kept from moving along its unstable mode, or along its band if none is found. It counts as lost there if its fastest atom's distance to one of its 4 nearest neighbours changes by over 0.3 Å. Any band still running 120 minutes into the search is stopped, and so is any relaxation at 180 minutes.", "Fixed settings of the denser bands in PET-OMat: up to 12 hops that still have no saddle, and may decide the easiest path or the barrier that was asked for, get such bands from two starts, and keep the lower. Those have 7 to 35 images between their ends, whatever number the run has set, and springs of 5 eV/Å². FIRE moves them whole for up to 250 steps, and only then do their top images climb, by BFGS. They are given up 220 minutes into the search, and in this potential the search's other two limits on time are 180 minutes longer than usual.", "Fixed settings of DFT's correction of a hop: it takes up to 10 quasi-Newton steps, which start from the potential's force constants and move no atom over 0.2 Å. They end once the next is predicted to change the energy by under 0.02 eV, or 0.06 after the last that is allowed, and that change is added. A saddle whose first forces reach 0.15 eV/Å (rms) is also tested by a step off it, if any step is left.", "The remaining notes are on the crystal's structure and ground state.", "In our tests on oxides of divalent Mn or Ni, the gap in r²SCAN with a U was mostly too narrow, by up to 1.8 eV.", "r²SCAN+U can choose the wrong magnetic order, or give one to a crystal that really has none."], "caution": "Some of these results are doubtful; see the notes after them.", "values": {"barrier_eV": 2.03, "path_crosses_the_crystal": "along a", "hops_calculated_in_DFT": [{"between": "two Mg sites", "length_Å": 3.01, "saddle_above_the_lowest_form_eV": 1.14}, {"between": "two Mg sites", "length_Å": 5.12, "saddle_above_the_lowest_form_eV": 2.03}, {"between": "two Mg sites", "length_Å": 4.96, "saddle_above_the_lowest_form_eV": 2.23}, {"between": "two Mg sites", "length_Å": 5.09, "saddle_above_the_lowest_form_eV": 2.41}, {"between": "two Mg sites", "length_Å": 5.1, "direction": "along a", "saddle_above_the_lowest_form_eV": 2.74}], "neighbours_of_the_moving_ion": {"at_the_limiting_saddle": "3 O at 2.05 to 2.39 Å, 2 more O at 2.41 to 2.91 Å and 2 P at 2.95 Å", "nearest_other_atom_there": "O at 2.95 Å", "nearest_O_there_had_they_not_moved": "2.36 to 2.64 Å", "nearest_O_when_it_is_on_its_lattice_site": "5 at 1.96 to 2.16 Å"}, "by_the_learned_potential_alone": {"barrier_without_size_correction_eV": 1.18, "energies_along_the_limiting_hop_without_size_correction_eV": [0.03, 0.06, 0.62, 1.06, 0.86, 1.0, 1.18, 0.98, 0.85, 1.06, 0.51, 0.04, 0.03], "limiting_hop_bows_by_Å": 0.3}}, "structure": {"cell": {"a": 5.095, "b": 8.413, "c": 8.977, "beta": 121.08}, "sites": [["Mg", "4e", 0.0126, 0.1406, 0.6071], ["Mn", "2a", 0, 0, 0], ["P", "4e", 0.3298, 0.6986, 0.2973], ["O", "4e", 0.1704, 0.6372, 0.7379], ["O", "4e", 0.1783, 0.5791, 0.1449], ["O", "4e", 0.2714, 0.6524, 0.4435], ["O", "4e", 0.3277, 0.2067, 0.1371]], "relaxed_in": "r²SCAN+U (U = 1.7 eV on Mn)", "starting_structure": "a calculated one from the Materials Project"}, "ground_state": {"method": "r²SCAN+U", "program": "dft", "energy_above_hull_meV_per_atom": 4, "magnetic_order": "antiferromagnetic"}, "notes_on_the_results": {"notes": ["The barrier isn't corrected for the strain between the defect and its periodic copies, which is often worth 0.1 eV. The potential's correction, from a cell of 312 atoms (16.8 Å), wasn't applied, since the potential misses r²SCAN+U's energy for a form or saddle here by over 0.2 eV. The potential's own barrier is about the same in both cells, at 1.18 and 1.18 eV. By a sum over point charges, the charge's interaction with its copies makes the barrier too high by about 2.0 eV divided by the static permittivity, which wasn't calculated.", "In the potential, and before any correction for the cell's size, the limiting hop has a resting place on the way, 0.32 eV below the saddle.", "The supercell's net moment is 0.0 μB with the vacancy at rest, and 0.0 at the saddle. Each was started from one pattern of spins, and other states of the spins or orbitals, which weren't searched, could shift the barrier.", "On the potential's vacancy and saddle, r²SCAN+U found forces of 1.42 eV/Å (rms). Relaxing them in r²SCAN+U moved atoms by up to 0.27 Å. That took 5 steps for the vacancy and 4 steps for the saddle.", "Of 8 candidate hops, the potential has a finished band for 7. With no correction for the cell's size, it has the limiting hop's top at 1.18 eV. The lowest hops that this calculation left to the potential are one of 4.85 Å along ⟨012⟩, with its top at 2.36 eV; one of 5.98 Å, at 2.85 eV. Those with no finished band include one of 6.33 Å, whose roughly relaxed middle lies at 3.46 eV.", "Joining hops into one network in all three directions takes 2.23 eV, by a calculation that rests partly on structures which only the potential relaxed.", "To the potential this lattice is squeezed, with a mean pressure of 2.9 GPa, which can shift its own values. PET-OMat learned the oxides and fluorides of Mn with a Hubbard U. PET-OMat takes no spins as input, and learned mostly from parallel ones.", "In the supercell the potential has 1.18 eV for the saddle that limits its own easiest path, and on the same structures, with no atom moved, a second potential, MACE-MPA-0, has 1.23 eV.", "The remaining notes are on the crystal's structure and ground state.", "In rougher runs, whose k-points may differ, another magnetic order lies only 1.5 meV per Mn above the one that is given, and has a gap in r²SCAN+U that is about 0.3 eV narrower."]}, "run_times": {"this_property": ["The learned potential PET-OMat, relaxations and nudged elastic bands for a vacancy's hops, then single points of the smaller cell in MACE-MPA-0 (51 atoms, at least 7 paths, minima and saddles relaxed again with 311 atoms): 6.9 min on 16 vCPUs (Intel Xeon).", "The learned potential PET-OMat, finite-difference Hessian to precondition DFT's steps, 6 runs (51 atoms): 37 to 48 s each on 4 vCPUs (AMD EPYC), summing to 4.2 min.", "r²SCAN+U single point, 35 runs (51 atoms, 1 k-point, spin-polarised, charged cell): 18 to 26 s each on 4 vCPUs (AMD EPYC), summing to 13 min.", "Together these used 3.0 vCPU-hours."]}}